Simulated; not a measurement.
{"formula": "Rb3AcNp2O9", "space_group": "P-3m1", "property": "effective masses", "method": {"name": "r²SCAN without spin–orbit coupling or phonons, as the bare bands' conductivity masses, averaged over each edge's carriers at 300 K", "program": "The DFT code and BoltzTraP2 26.3.1"}, "notes": ["A carrier's mass is the harmonic mean over directions.", "The distance to the next band is the least at one k-point, among the states within 0.1 eV of the edge.", "The moments are held in their order, which a real crystal may have lost at 300 K. Another order, even of nearly the same energy, can halve or double a heavy mass.", "Values are capped at 50 mₑ. A heavier mass is only rough, and the interpolation's noise can make it far too light.", "In reality an actinide's 5f bands are much changed by spin–orbit coupling and by correlation, which are left out, so the figures for any edge that is made of them are only a rough guide.", "The remaining notes are on the crystal's structure and ground state.", "A partly filled 5f shell has several states in r²SCAN, and a calculation can end in one that is up to 0.1 eV per atom above the lowest, with another gap and another ranking of the magnetic orders.", "The ground state's moments on neptunium are the spins alone, without the orbital moments that spin–orbit coupling brings. The real moments on neptunium, and their order, may be quite different, or they may vanish.", "r²SCAN puts the filled 5f levels of neptunium too high and the empty ones too low, so the real gap may be much wider than r²SCAN's, as it was by 1.5 to 2 eV in our tests of three dioxides.", "With spin–orbit coupling a gap in r²SCAN is usually too narrow, so it needn't be nearer the real one than the gap without.", "r²SCAN can choose the wrong magnetic order, or give one to a crystal that really has none."], "caution": "Some of these results are doubtful; see the notes after them.", "values": {"electron_mass_mₑ": 6.6, "electron_masses_by_direction_mₑ": {"in the ab plane": 4.7, "along c": 35}, "electron_density_of_states_mass_mₑ": 8.6, "effective_density_of_conduction_states_at_300_K_per_cm3": 6.4e+20, "conduction_bottom_at": "Γ", "distance_to_the_next_conduction_band_of_its_spin_eV": 0.0, "hole_mass_mₑ": "over 50", "hole_masses_by_direction_mₑ": {"in the ab plane": "over 50", "along c": "over 50"}, "hole_density_of_states_mass_mₑ": 39, "effective_density_of_valence_states_at_300_K_per_cm3": 6.1e+21, "valence_top_at": "K", "distance_to_the_next_valence_band_of_its_spin_eV": 0.36}, "structure": {"cell": {"a": 6.239, "c": 7.691}, "sites": [["Rb", "1a", 0, 0, 0], ["Rb", "2d", "1/3", "2/3", 0.3314], ["Ac", "1b", 0, 0, 0.5], ["Np", "2d", "1/3", "2/3", 0.8446], ["O", "3e", 0.5, 0, 0], ["O", "6i", 0.1824, 0.8176, 0.6926]], "relaxed_in": "r²SCAN", "starting_structure": "a calculated one from the Alexandria database"}, "ground_state": {"method": "r²SCAN", "program": "dft", "energy_above_hull_meV_per_atom": 23, "magnetic_order": "antiferromagnetic"}, "notes_on_the_results": {"notes": ["Two bands of one spin meet at the conduction bottom, to within 5 meV.", "The valence band comes within 0.02 eV of its top at Γ too.", "Holes, whose edge lies at K: 4600 mₑ in the ab plane and 390 along c, with a harmonic mean of 1000. Their band comes within 0.02 eV of that edge at Γ, where the gap counts as direct. Their density-of-states mass, with all bands and valleys, is 38.9 mₑ. At the edge's own wavevector, the next band of its spin lies 0.66 eV lower. Among the states within 0.1 eV of the edge, that vertical distance falls to about 0.36 eV.", "The gap of these bands, 2.03 eV, is well under HSE06's, 3.61, so their edges may be other states than the real ones, or have other shapes."], "on_the_method": {"known_error": "We have no test on magnets or on bands as narrow as its electrons' and holes', whose masses depend strongly on the functional, and whose real carriers often hop as small polarons."}}, "run_times": {"this_property": ["r²SCAN single point with band energies, 4 runs (15 atoms, 144 k-points, spin-polarised): from 19 s (bands at 38 k-points) to 1.7 min (bands at 182 k-points) on 16 vCPUs, summing to 4.2 min.", "BoltzTraP2, band interpolation and Boltzmann transport (15 atoms, 18 bands, 180 irreducible k-points): 6 s on 4 vCPUs (AMD EPYC).", "Together these used 68 vCPU-minutes."]}}